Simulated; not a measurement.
{"formula": "NiAu2F8", "space_group": "C2", "property": "Mössbauer parameters", "of": {"nucleus": "197Au"}, "method": {"name": "r²SCAN+rVV10", "program": "dft", "known_error": "Those of linear gold(I) were 11 to 38% too small, and those of square-planar gold(III) up to 1.9 mm/s off, most of all where the measured one is near zero. These runs use the DFT code's usual PAW data, as the ground state did."}, "notes": ["The hyperfine field rests on the calculated magnetic order, leaves out its orbital and dipolar parts, which can be as large, and isn't given as a value. It has hardly been tested at this nucleus, and may be several times off.", "Spin–orbit coupling is left out, which can move the gradients at and beside Au. In our tests it moved some heavy elements' by next to nothing, and Bi's in Bi₂Se₃ by over half.", "The gradients are those of the magnetic state, whose order, uneven filling of the orbitals or slight distortion can give a site a gradient or an asymmetry that the structure's symmetry forbids.", "The remaining notes are on the crystal's structure and ground state.", "In our tests on five chlorides and bromides, the gap in r²SCAN with a U was up to 1.5 eV too narrow. We have tested no fluoride, whose gap may be several eV too narrow.", "With spin–orbit coupling a gap in r²SCAN+U+rVV10 is usually too narrow, so it needn't be nearer the real one than the gap without.", "r²SCAN+U+rVV10 can choose the wrong magnetic order, or give one to a crystal that really has none."], "structure": {"cell": {"a": 11.191, "b": 5.324, "c": 5.1, "beta": 92.6}, "sites": [["Ni", "2a", 0, 0, 0], ["Au", "4c", 0.1894, 0.4461, 0.7652], ["F", "4c", 0.0408, 0.2647, 0.7454], ["F", "4c", 0.0924, 0.7566, 0.7872], ["F", "4c", 0.1559, 0.1103, 0.2077], ["F", "4c", 0.221, 0.6434, 0.2714]], "relaxed_in": "r²SCAN+U+rVV10 (U = 2.4 eV on Ni)", "starting_structure": "a calculated one from the Alexandria database"}, "values": {"sites": {"Au": {"isomer_shift_mm_per_s": null, "quadrupole_splitting_mm_per_s": -2.99, "Vzz_1e21_V_per_m2": -27.8, "asymmetry": 0.27, "Vzz_axis": "at 89° to its shortest bond (to F)", "contact_hyperfine_field_T": null}}}, "ground_state": {"method": "r²SCAN+U+rVV10", "program": "dft", "energy_above_hull_meV_per_atom": 48, "magnetic_order": "antiferromagnetic"}, "notes_on_the_results": {"notes": ["The parameters are for atoms at rest. Velocities are for the γ ray of 77.3 keV. They are calculated without the U, on the structure and in the magnetic order that r²SCAN+U+rVV10 gave. The splitting has the sign of eQVzz, for the ground level's tabulated quadrupole moment Q of +547 mb (Stone, IAEA, INDC(NDS)-0833, 2021).", "At Au the isomer shift comes out as −1.18 mm/s.", "At Au the calculation gives a contact hyperfine field of size 6.0 T.", "By Löwdin's projections in the DFT code, Au's d orbitals hold 8.82 electrons, and dxy + dx²−y² − (dxz + dyz)/2 − dz² is −0.92, with z along the axis of Vzz. These counts move charge from anions to cations, so they compare only between sites with like neighbours, and to about 0.03 electron. A positive imbalance makes Vzz more positive, but uneven p orbitals, which aren't counted, often outweigh it.", "The isomer shift is against a source in Pt, from the density at the nucleus by a straight line that is fitted to the measured shifts of 12 sites. It misses those by nearly a fifth of their range, so the shift isn't given as a value.", "The remaining notes are on the crystal's structure and ground state.", "The crystal lies 48 meV per atom above another structure of this formula, a measured one (COD 1510404) in space group P2_1/c."]}, "run_times": {"this_property": ["r²SCAN+rVV10 single point with electric field gradients (22 atoms, 144 k-points, spin-polarised): 46 s on 16 vCPUs (Intel Xeon).", "r²SCAN+rVV10 single point, 2 runs (22 atoms, spin-polarised): 12 s (36 k-points) and 26 s (144 k-points) on 16 vCPUs (AMD EPYC).", "r²SCAN+rVV10 single point (22 atoms, 144 k-points, spin-polarised): 62 s on 16 vCPUs (AMD EPYC).", "Together these used 39 vCPU-minutes."]}}